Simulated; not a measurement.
{"formula": "TiCoIrGa", "space_group": "F-43m", "property": "magnetic moments under pressure", "method": {"name": "r²SCAN, from cells of slightly less and more volume with the shape and atoms relaxed, at 0 K", "program": "dft", "known_error": "In our tests of r²SCAN on three strongly magnetic metals, the net moment's fall with pressure was within 12% of the measured one in two of them, but three times too small in YFe₂, and in 29 crystals whose d ln m/d ln V was 1 or more, another meta-GGA found no magnetic order in half, and typically differed by a factor of two in the rest."}, "notes": ["The values leave out spin–orbit coupling.", "The remaining notes are on the crystal's structure and ground state.", "r²SCAN can give a metal moments that are too large, or that the real one lacks, and can choose the wrong order."], "structure": {"cell": {"a": 6.001}, "sites": [["Ti", "4a", 0, 0, 0], ["Co", "4c", 0.25, 0.25, 0.25], ["Ir", "4d", 0.75, 0.75, 0.75], ["Ga", "4b", 0.5, 0.5, 0.5]], "relaxed_in": "r²SCAN", "starting_structure": "a calculated one from the Open Quantum Materials Database"}, "values": {"log_moment_slope_with_log_volume": 1.16, "hydrostatic_bulk_modulus_GPa": 210}, "ground_state": {"method": "r²SCAN", "program": "dft", "energy_above_hull_meV_per_atom": 0, "magnetic_order": "antiferromagnetic"}, "notes_on_the_results": {"notes": ["With 2% less and more volume (steps of 0.02 in ln V), and the shape and atoms relaxed, in the same magnetic order, the pressure changes by +4.40 and −4.01 GPa, which is a bulk modulus of 210 GPa.", "The integral of the spin density's size, which is 0.47 μB per atom, changes by −2.32% when squeezed and by +2.31% when stretched, so d ln m/d ln V is 1.16."]}, "run_times": {"this_property": ["r²SCAN relaxation in a fixed cell, 7 runs (8 atoms, 768 k-points, spin-polarised, 1 step): 12 to 21 s each on 16 vCPUs (AMD EPYC), summing to 1.8 min."]}}